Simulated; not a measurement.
{"formula": "Sc3In3ZrSe8", "space_group": "R-3m", "property": "point defect", "of": {"defect": "Hf on Sc's site"}, "method": {"name": "r²SCAN+rVV10 supercell at one k-point, searched from several starting structures in PBEsol, corrected for its size, and set against HSE06's band edges", "program": "VASP 6.6.1, with our DFT code for the band edges and the permittivity, and pydefect 0.10.1 for the correction", "known_error": "Twenty donors' levels were 0.15 eV from measured ones on average, but the seven deeper than 0.1 eV were 0.4 off and the worst 1.4; formation energies were 0.5 eV off for Schottky and Frenkel pairs, nearly all in halides, and a like calculation of neutral oxygen vacancies was 0.8 eV off; those tests had no host whose gap r²SCAN closes."}, "notes": ["Charges from +1 to −1 were calculated, in a supercell of 60 atoms whose images lie 11.7 Å apart. There, at one mean-value k-point, away from Γ, VASP relaxed ten defect structures with PBEsol, and then, with r²SCAN+rVV10, the best at each charge that the defect held. A relaxation stops, often at its first step in the second functional, once it is predicted to gain under 4 meV more in the first or 8 meV in the second, and that gain is counted. One that runs out of steps may have up to 50 meV left. The size correction (after Kumagai and Oba) uses a static permittivity of 26 to 39 by axis, from our DFT code's perturbation theory with r²SCAN. That functional gives this crystal next to no gap, so the permittivity is a rough one, from a coarse k-mesh that avoids the points of high symmetry, and with the response to a field in HSE06."], "caution": "Some of these results are doubtful; see the notes after them.", "structure": {"cell": {"a": 7.719, "c": 22.773}, "sites": [["Sc", "9d", 0.5, 0, 0.5], ["In", "9e", 0.5, 0, 0], ["Zr", "3b", 0, 0, 0.5], ["Se", "6c", 0, 0, 0.2335], ["Se", "18h", 0.1662, 0.8338, 0.568]], "relaxed_in": "r²SCAN+rVV10", "starting_structure": "a calculated one from the Alexandria database"}, "values": {"host_band_gap_eV": 0.29, "stable_charges": [1, 0], "transition_levels": [{"charges": "+1/0", "above_valence_band_eV": 0.28, "below_conduction_band_eV": 0.01, "kind": "shallow donor"}], "formation_energy_with_fermi_level_at_valence_band_top_eV": {"+1": 0.35, "0": 0.63}, "formation_energy_with_fermi_level_in_mid_gap_eV": 0.5, "growth_for_these_energies": {"favours_the_defect": "most", "chemical_potentials_from_elements_at_0_K_eV": {"Hf": -2.02, "Sc": -2.98}, "in_equilibrium_with": ["the phases into which the crystal would decompose, in its place", "elemental In", "solid InSe from the Materials Project", "solid Sc₂Se₃ from the Materials Project", "solid HfSe₂ from the Materials Project"]}}, "ground_state": {"method": "r²SCAN+rVV10", "program": "our DFT code", "energy_above_hull_meV_per_atom": 26, "magnetic_order": "none"}, "notes_on_the_results": {"notes": ["Aligned by the mean electrostatic potential, HSE06's valence-band top lies 0.07 eV below r²SCAN+rVV10's, and its conduction-band bottom 0.24 eV above r²SCAN+rVV10's, whose bands overlap by 0.02 eV with the supercell's settings. Since its bands meet or nearly do, r²SCAN+rVV10's edges needn't be the same states as HSE06's, so whatever rests on them is rough. Unless it is said below, a deep level stays put while those edges move, so its depth changes by that edge's shift.", "The level (+1/0) is shallow: no deeper state of its electron was found by a search that began in PBEsol, and a hydrogen-like model with a calculated band mass of 0.77 free-electron masses binds it by roughly 0.012 eV.", "At a charge of +1, it has 6 Se at 2.68 Å, where Sc had 6 Se at 2.71 Å.", "These energies put the crystal 26 meV per atom above its competing phases of other formulas, which is within the functional's error, so it is taken as level with them, which narrows the chemical potentials' range or fixes them.", "Where Hf has a partly filled d or f shell, its levels are less sure, since r²SCAN misplaces such a shell. At a charge of −1 the extra electrons spread widely from each of the search's usual starting structures that settled in PBEsol, whose conduction band lies too low. A DX centre isn't ruled out.", "With the Fermi level at the valence-band top, the formation energy is 1.18 eV at a charge of −1. By these runs that charge is never stable, and in a larger cell the defect may not keep it.", "With so narrow a gap in r²SCAN the bands are far from parabolic, so the band mass is rough, and so is a shallow level's depth. Only the nearest neighbours are listed, so longer bonds may be left out.", "The remaining notes are on the crystal's structure and ground state.", "The ground state's bands, in r²SCAN+rVV10, touch or overlap only slightly, and that functional can close a real gap."]}, "run_times": {"this_property": ["Our DFT code, r²SCAN single point, 2 runs (15 atoms): 10 s (25 k-points) and 17 s (100 k-points) on 4 vCPUs (AMD EPYC).", "Our DFT code, r²SCAN single point (15 atoms, 245 k-points): 9 s on 16 vCPUs (AMD EPYC).", "Our DFT code, r²SCAN single point with band energies, 2 runs (15 atoms, 4×4×4 k-mesh): 11 s (bands at 51 k-points) and 30 s (bands at 249 k-points) on 16 vCPUs (AMD EPYC).", "Our DFT code, r²SCAN single point with band energies, 2 runs (15 atoms, 4×4×4 k-mesh): 16 s (bands at 7 k-points) and 23 s (bands at 17 k-points) on 4 vCPUs (AMD EPYC).", "Our DFT code, HSE06 single point with band energies, 2 runs (15 atoms, 50 k-points): 2.0 min (bands at 1 k-point) and 4.1 min (bands at 3 k-points) on 16 vCPUs.", "Our DFT code, r²SCAN single point with band energies (15 atoms, 4×4×4 k-mesh, bands at 4 k-points): 20 s on 4 vCPUs (Intel Xeon).", "Our DFT code, r²SCAN DFPT permittivity and Born charges with their ground state (15 atoms, 25 k-points): 6.4 min on 16 vCPUs (Intel Xeon).", "Our DFT code, HSE06 DFPT permittivity and Born charges with their ground state (15 atoms, 25 k-points): 63 min on 32 vCPUs (Intel Xeon).", "Our DFT code, r²SCAN DFPT Γ-point phonons with their ground state (15 atoms, 25 k-points): 32 min on 16 vCPUs (Intel Xeon).", "pydefect, finite-size charge corrections, 12 runs: 2 to 4 s each on 4 vCPUs, summing to 33 s.", "Its runs, timed or not, include those on the perfect crystal, and any on an element, but not those behind its hull of competing phases."]}}